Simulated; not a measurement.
{"formula": "Fr3RbSe2", "space_group": "P-4m2", "property": "relaxed structure and formation energy", "method": {"name": "r²SCAN+rVV10", "program": "dft", "known_error": "On compounds with a large volume per atom in our tests, it missed measured formation enthalpies by 0.06 eV per atom and volumes by 1.7% on average."}, "notes": ["A learned potential took the relaxation's first steps, and DFT finished it. No distortion of lower symmetry was looked for, except any that an order of spins or orbitals brings, so the crystal may be unstable against one.", "The values with spin–orbit coupling rest on a further run, with no atom moved. All the others leave it out.", "The hull is built from a list of measured and predicted phases of these elements, in the same method. Most of those were relaxed by a learned potential and then loosely by DFT, which in a few left the potential's cell as it was.", "A label such as Fr1 counts that element's sites, in the structure's order.", "The formation energy is relative to bcc Fr (a calculated form, as the solid has never been made), bcc Rb and trigonal Se.", "Our list of phases has no other structure of this formula, so none was compared.", "Nearly all the compounds of Fr from which the hull is built are copies of like elements' compounds, so a missing competing phase is likelier than usual.", "Francium has no stable isotope, so this crystal is radioactive.", "The gap in r²SCAN+rVV10 is typically 20 to 30% too narrow, by our tests."], "values": {"formation_energy_eV_per_atom": -1.211, "energy_above_hull_meV_per_atom": 30, "band_gap_eV": 1.52, "gap_is_direct": false, "least_direct_gap_eV": 1.62, "density_g_per_cm3": 5.13, "volume_Å3_per_atom": 49.24, "magnetic_order": "none", "formation_energy_with_spin_orbit_eV_per_atom": -1.219, "band_gap_with_spin_orbit_eV": 1.51, "least_direct_gap_with_spin_orbit_eV": 1.61, "dimensions_of_bonding": 3, "is_polar": false, "nearest_neighbours_Å": {"Fr–Se": 3.59, "Rb–Se": 3.59}, "neighbours": {"Fr1": "4 Se at 3.67 Å [FrSe₄ tetrahedron]", "Fr2": "4 Se at 3.67 Å [FrSe₄ tetrahedron]", "Fr3": "4 Se at 3.59 Å [FrSe₄ tetrahedron]", "Rb": "4 Se at 3.59 Å [RbSe₄ tetrahedron]", "Se": "6 Fr (2 at 3.59 and 4 at 3.67 Å) and 2 Rb at 3.59 Å [SeFr₆Rb₂ cube]"}, "lowest_mixture_of_other_formulas": [{"formula": "Fr2Se", "space_group": "Pnma", "share_of_atoms": 0.75, "formation_energy_eV_per_atom": -1.234, "structure_is_by_analogy": true}, {"formula": "Rb2Se", "space_group": "Pnma", "share_of_atoms": 0.25, "formation_energy_eV_per_atom": -1.264, "structure_is_by_analogy": true}], "energy_above_that_mixture_meV_per_atom": 30}, "structure": {"cell": {"a": 5.935, "c": 8.386}, "sites": [["Fr", "1a", 0, 0, 0], ["Fr", "1b", 0.5, 0.5, 0], ["Fr", "1c", 0.5, 0.5, 0.5], ["Rb", "1d", 0, 0, 0.5], ["Se", "2g", 0, 0.5, 0.2583]], "relaxed_in": "r²SCAN+rVV10", "before_relaxation": {"source": "a guess, made by putting other elements into another crystal's structure, with its cell estimated from like compounds, by learned potentials and a fit to DFT's volumes", "space_group": "P-4m2", "cell": {"a": 6.033, "c": 8.533}, "sites": [["Fr", "1a", 0, 0, 0], ["Fr", "1b", 0.5, 0.5, 0], ["Fr", "1c", 0.5, 0.5, 0.5], ["Rb", "1d", 0, 0, 0.5], ["Se", "2g", 0, 0.5, 0.2562]]}}, "notes_on_the_results": {"notes": ["The Rb₂Se in the mixture lies 3 meV per atom below a measured form, which is in space group Fm-3m (COD 1535077).", "The relaxed crystal is itself among the listed phases, one built by analogy with a form of Cs₃RbSe₂.", "No moments survive from a start with parallel spins.", "The band gap is indirect, from M to Γ. The least direct gap lies at Γ."]}, "run_times": {"relaxation_and_ground_state": ["The learned potential PET-MAD, first guess at the structure, which DFT may not use (6 atoms): 13 s on 4 vCPUs (AMD EPYC).", "r²SCAN+rVV10 single point, 2 runs (6 atoms, 36 k-points): 29 s and 68 s (spin-polarised) on 4 vCPUs (Intel Xeon).", "r²SCAN+rVV10 relaxation (6 atoms, 36 k-points, 5 steps): 1.8 min on 4 vCPUs (Intel Xeon).", "r²SCAN+rVV10 relaxation (6 atoms, 150 k-points, 2 steps): 22 s on 16 vCPUs (Intel Xeon).", "r²SCAN+rVV10 single point with band energies, 3 runs (6 atoms, 36 k-points): from 38 s (bands at 12 k-points) to 59 s (bands at 65 k-points) on 4 vCPUs (Intel Xeon), summing to 2.3 min.", "r²SCAN+rVV10+SOC single point with band energies (6 atoms, 36 k-points, bands at 11 k-points): 38 s on 16 vCPUs (Intel Xeon).", "Together these used 40 vCPU-minutes."]}}